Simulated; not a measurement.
{"formula": "C15H15FN2O2", "space_group": "P-1", "property": "Bader charges", "method": {"name": "r²SCAN+rVV10, with Bader's analysis of the density", "program": "our DFT code", "known_error": "In our tests on over 100 crystals, our DFT code's and VASP's mean charges of an element differed by 0.01 e in the median, and by about 0.3 e at most, in perchlorates, where our DFT code's match a calculation with all the electrons."}, "notes": ["Sites are numbered by element in the order of the structure's list, and are given only where an element's atoms differ by 0.05 e or more.", "A Bader charge is not an oxidation state: in a salt it's usually smaller, and in an alloy it also counts how the atoms share the space.", "Our own script averages the atoms' charges, and gives any maximum of the density on a bond between two like atoms of a non-metal or metalloid to those atoms.", "The remaining notes are on the crystal's structure and ground state.", "In a crystal of molecules, the gap in r²SCAN+rVV10 was typically 35 to 45% narrower than by G₀W₀ in our tests."], "structure": {"cell": {"a": 6.904, "b": 8.38, "c": 11.544, "alpha": 91.02, "beta": 109.09, "gamma": 92.37}, "sites": [["C", "2i", 0.0183, 0.1807, 0.3381], ["C", "2i", 0.0485, 0.0464, 0.259], ["C", "2i", 0.0879, 0.0897, 0.7171], ["C", "2i", 0.1467, 0.2308, 0.8058], ["C", "2i", 0.1416, 0.3267, 0.3701], ["C", "2i", 0.1568, 0.845, 0.6323], ["C", "2i", 0.1539, 0.2234, 0.9278], ["C", "2i", 0.1913, 0.378, 0.7628], ["C", "2i", 0.202, 0.3588, 0.0053], ["C", "2i", 0.2424, 0.514, 0.839], ["C", "2i", 0.2455, 0.5017, 0.9588], ["C", "2i", 0.27, 0.9986, 0.698], ["C", "2i", 0.3708, 0.0868, 0.6244], ["C", "2i", 0.3765, 0.501, 0.3207], ["C", "2i", 0.4342, 0.9588, 0.82], ["H", "2i", 0.0039, 0.1342, 0.6268], ["H", "2i", 0.0016, 0.0773, 0.162], ["H", "2i", 0.1188, 0.1114, 0.9639], ["H", "2i", 0.1826, 0.3871, 0.6675], ["H", "2i", 0.1647, 0.6463, 0.5292], ["H", "2i", 0.2075, 0.0121, 0.285], ["H", "2i", 0.2023, 0.3533, 0.0989], ["H", "2i", 0.277, 0.6281, 0.806], ["H", "2i", 0.2667, 0.5941, 0.3096], ["H", "2i", 0.3629, 0.7884, 0.5453], ["H", "2i", 0.3602, 0.9018, 0.8799], ["H", "2i", 0.4465, 0.507, 0.2492], ["H", "2i", 0.4946, 0.5154, 0.4102], ["H", "2i", 0.5179, 0.068, 0.8661], ["H", "2i", 0.4582, 0.123, 0.1968], ["O", "2i", 0.1298, 0.428, 0.4452], ["O", "2i", 0.2723, 0.3459, 0.3054], ["N", "2i", 0.2397, 0.7506, 0.5687], ["N", "2i", 0.4568, 0.1536, 0.5678], ["F", "2i", 0.2916, 0.635, 0.0324]], "relaxed_in": "r²SCAN+rVV10", "starting_structure": "a measured one from the Crystallography Open Database"}, "values": {"mean_charges_e": {"C": 0.27, "H": 0.11, "O": -1.2, "N": -1.32, "F": -0.7}, "charges_of_unlike_sites_e": {"C1": 0.04, "C2": 0.04, "C3": 0.05, "C4": -0.01, "C5": 1.55, "C6": 0.53, "C7": -0.03, "C8": -0.04, "C9": 0.0, "C10": 0.0, "C11": 0.46, "C12": 0.15, "C13": 0.95, "C14": 0.42, "C15": -0.03, "H1": 0.04, "H2": -0.01, "H3": 0.03, "H4": 0.09, "H5": 0.51, "H6": 0.04, "H7": 0.1, "H8": 0.07, "H9": 0.06, "H10": 0.48, "H11": 0.04, "H12": 0.06, "H13": 0.06, "H14": 0.05, "H15": 0.05, "O1": -1.25, "O2": -1.16}, "mean_basin_volumes_Å3": {"C": 9.1, "H": 6.0, "O": 14.6, "N": 18.4, "F": 17.0}}, "ground_state": {"method": "r²SCAN+rVV10", "program": "our DFT code", "energy_above_hull_meV_per_atom": 229, "magnetic_order": "none"}, "notes_on_the_results": {"notes": ["The remaining notes are on the crystal's structure and ground state.", "Its volume ends 5% smaller than in the measured structure from which it began. The calculation leaves out thermal and zero-point expansion."]}, "run_times": {"this_property": ["Our DFT code, r²SCAN+rVV10 single point with Bader charges (70 atoms, 72 k-points): 30 s on 16 vCPUs (AMD EPYC)."]}}